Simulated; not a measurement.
{"formula": "Fe3V2P6O24Te", "space_group": "P1", "property": "magnetic ground state among collinear orders", "method": {"name": "r²SCAN+U (U = 2.5 eV on Fe and 1 eV on V)", "program": "dft", "known_error": "On oxides and halides with a U in our tests, it told rightly whether a magnet has a net moment or is an antiferromagnet in 158 of 184, missed measured ordered moments by 0.3 μB on average, and gave an order to 10 of 11 that really have none. Its competing phases and elements may have used any of our builds. Put on one zero, their energies agreed within 0.13 meV per atom in nine of ten, but about one magnetic run in fifty ended in another state."}, "notes": ["The moments are spins alone, and a site's is that within a sphere whose radius is about 0.4 of its atom's shortest bond.", "A label such as Fe1 counts that element's sites, in the structure's order.", "The values with spin–orbit coupling rest on a further run, with no atom moved and the spins started along c. All the others leave it out.", "In our tests on oxides, the gap in r²SCAN with a U missed measured ones by 0.5 eV on average, and was about as often too wide as too narrow.", "With a U, an order of the d orbitals can distort a crystal far more than it really does."], "caution": "Some of these results are doubtful; see the notes after them.", "structure": {"cell": {"a": 8.344, "b": 8.354, "c": 8.39, "alpha": 62.43, "beta": 62.47, "gamma": 62.59}, "sites": [["Fe", "1a", 0, 0, 0], ["Fe", "1a", 0.2081, 0.2082, 0.2054], ["Fe", "1a", 0.507, 0.5088, 0.5078], ["V", "1a", 0.3565, 0.3575, 0.3556], ["V", "1a", 0.857, 0.8583, 0.8544], ["P", "1a", 0.1086, 0.8036, 0.3995], ["P", "1a", 0.3005, 0.6074, 0.9238], ["P", "1a", 0.3994, 0.1102, 0.8009], ["P", "1a", 0.6066, 0.9247, 0.2982], ["P", "1a", 0.802, 0.4001, 0.1076], ["P", "1a", 0.9243, 0.3019, 0.6054], ["O", "1a", 0.0475, 0.8367, 0.2403], ["O", "1a", 0.1059, 0.7604, 0.917], ["O", "1a", 0.1208, 0.2773, 0.4489], ["O", "1a", 0.1682, 0.9646, 0.3663], ["O", "1a", 0.241, 0.0476, 0.8321], ["O", "1a", 0.2638, 0.6071, 0.4276], ["O", "1a", 0.2743, 0.4491, 0.1172], ["O", "1a", 0.364, 0.1695, 0.9619], ["O", "1a", 0.3824, 0.5359, 0.7568], ["O", "1a", 0.427, 0.2669, 0.6057], ["O", "1a", 0.435, 0.6833, 0.9253], ["O", "1a", 0.45, 0.1198, 0.2717], ["O", "1a", 0.5336, 0.7587, 0.375], ["O", "1a", 0.6005, 0.9448, 0.7879], ["O", "1a", 0.6045, 0.4263, 0.2631], ["O", "1a", 0.6814, 0.9228, 0.4347], ["O", "1a", 0.7597, 0.3812, 0.5305], ["O", "1a", 0.7614, 0.9183, 0.1047], ["O", "1a", 0.7897, 0.6016, 0.9427], ["O", "1a", 0.8351, 0.242, 0.0446], ["O", "1a", 0.9179, 0.1064, 0.7575], ["O", "1a", 0.922, 0.4368, 0.6823], ["O", "1a", 0.9419, 0.7911, 0.5993], ["O", "1a", 0.9619, 0.3647, 0.1694], ["Te", "1a", 0.7017, 0.7045, 0.7027]], "relaxed_in": "r²SCAN+U (U = 2.5 eV on Fe and 1 eV on V)", "starting_structure": "a calculated one from the Materials Project"}, "values": {"magnetic_order": "antiferromagnetic", "kind_of_order_is_decided_in_this_method": false, "net_moment_μB_per_formula_unit": 0.0, "site_moments_μB": {"Fe1": [4.0, -4.0], "Fe2": [4.01, -4.01], "Fe3": [4.0, -4.0], "V1": [1.81, -1.81], "V2": [2.05, -2.05], "O12": [0.06, -0.06], "O7": [0.05, -0.05], "O3": [0.08, -0.08], "O24": [0.08, -0.08], "O4": [0.08, -0.08], "O8": [0.08, -0.08], "O5": [0.08, -0.08], "O20": [0.07, -0.07], "O1": [0.07, -0.07], "O13": [0.08, -0.08], "O9": [0.09, -0.09], "O17": [0.09, -0.09], "O21": [0.07, -0.07], "O18": [0.05, -0.05], "O2": [0.06, -0.06], "O15": [0.05, -0.05], "O6": [0.05, -0.05], "O10": [0.05, -0.05]}, "with_spin_orbit": {"sizes_of_spin_moments_μB": {"Fe": 4.0, "V": {"from": 1.81, "to": 2.05}}}, "without_it_on_the_same_k_points": {"sizes_of_spin_moments_μB": {"Fe": 4.01, "V": {"from": 1.81, "to": 2.05}}}, "list_of_orders": [{"order": "spins opposed in all of the Fe1–V2 pairs at 2.92 Å, all of the Fe3–V1 pairs at 3.05 Å, all of the Fe1–Fe2 pairs at 4.16 Å, 2/3 of the Fe3–V2 pairs at 5.02 Å, 2/3 of the Fe2–V2 pairs at 5.02 Å, half of the Fe1–Fe3 pairs at 6.10 Å and none at 6.12 Å", "energy_meV_per_magnetic_atom": -17.9}, {"order": "the ground state's order (spins opposed in all of the Fe1–V2 pairs at 2.92 Å, all of the Fe3–V1 pairs at 3.05 Å, all of the Fe1–Fe2 pairs at 4.16 Å, 2/3 of the Fe3–V2 pairs at 5.02 Å, 1/3 of the Fe2–V2 pairs at 5.02 Å, half of the Fe1–Fe3 pairs at 6.10 Å and all at 6.12 Å)", "energy_meV_per_magnetic_atom": -17.8}, {"order": "spins opposed in all of the Fe1–V2 pairs at 2.92 Å, all of the Fe3–V1 pairs at 3.05 Å, none of the Fe1–Fe2 pairs at 4.16 Å, 1/3 of the Fe3–V2 pairs at 5.02 Å, 1/3 of the Fe2–V2 pairs at 5.02 Å, half of the Fe1–Fe3 pairs at 6.10 Å and all at 6.12 Å", "energy_meV_per_magnetic_atom": -17.7}, {"order": "Fe opposed to V (spins opposed in all of the Fe1–V2 pairs at 2.92 Å, all of the Fe3–V1 pairs at 3.05 Å, none of the Fe1–Fe2 pairs at 4.16 Å, all of the Fe3–V2 pairs at 5.02 Å, all of the Fe2–V2 pairs at 5.02 Å, none of the Fe1–Fe3 pairs at 6.10 Å and none at 6.12 Å)", "energy_meV_per_magnetic_atom": -14.9}, {"order": "parallel spins", "energy_meV_per_magnetic_atom": 0}]}, "ground_state": {"method": "r²SCAN+U", "program": "dft", "energy_above_hull_meV_per_atom": 77}, "notes_on_the_results": {"notes": ["By their coarse meshes of k-points, the list's energies can be several meV off.", "The crystal's structure is within 0.1 Å of space group R3.", "The crystal's relaxation began in space group R3 with 36 atoms in the primitive cell, and didn't keep that symmetry.", "The magnetic order is undecided, since the lowest states are too close to rank with confidence. One of them has a net moment of 5.3 μB per formula unit, and the values are for another. Spins are opposed in all of the Fe1–V2 pairs at 2.88 Å and in all of the Fe2–V1 pairs at 3.00 Å. The spins form alternating (001) layers, 1.0 to 2.4 Å apart.", "This is the lowest state found from 42 collinear starts. The list's distances and energies, per Fe or V atom, are from rougher runs with fewer k-points, on the structure relaxed from parallel spins. With the two compared states relaxed and with the full k-points, this state lies 19.7 meV per Fe or V atom below parallel spins. The order that is lowest in the list has no final run to set against this one, so the pattern of the opposed spins is in doubt. The list leaves out further states, from −17.5 up.", "The electrons with a U may settle in several states, and this is the lowest that a search found in this cell. The orbitals with a U have less symmetry than the starting structure, and the atoms were free to follow. A run that starts from free atoms' orbitals, with high parallel spins, ends instead in another metallic state. That lies 5 meV per atom above the lowest state that a search of the orbitals finds, with both on a starting guess that a learned potential had relaxed and DFT hadn't.", "The ground state's band edges weren't searched for again with spin–orbit coupling, so its gap with that may be too wide."]}}